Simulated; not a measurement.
{"material": "amorphous Co₇₁B₂₂Zr₇", "nominal_atomic_percent": {"B": 22.0, "Co": 71.0, "Zr": 7.0}, "how_its_cells_were_made": "The learned potential PET-OMat-S 1.0 cooled 4 melts of about 100 atoms (starting temperature 2500 to 2800 K) at 70 to 76 K/ps, with its pressure corrected to DFT's, to 45% of their starting temperature, and then to 300 K in a few ps. VASP, in r²SCAN at one k-point, with collinear spin from a ferromagnetic start, then relaxed each glass's atoms and volume at 0 K. So fast a quench leaves more disorder than a real glass has, and the composition may really crystallise or unmix.", "cell": "Number 2 of 4. One cell's values scatter about the glass's.", "atoms_in_the_cell": {"B": 22, "Co": 72, "Zr": 7}, "structure": {"method": "A learned potential's quench, relaxed in r²SCAN by VASP.", "cubic_cell_side_angstrom": 10.161, "positions_angstrom": {"B": [[3.11, 9.3, 3.74], [4.11, 6.22, 4.75], [6.31, 0.92, 9.54], [8.49, 6.69, 10.11], [7.13, 5.5, 5.02], [9.66, 1.8, 7.58], [8.07, 0.07, 2.2], [1.32, 4.8, 1.92], [0.4, 3.36, 1.3], [4.86, 5.3, 7.6], [5.34, 10.14, 5.64], [1.17, 2.77, 4.23], [4.43, 9.83, 7.14], [7.78, 3.69, 0.19], [6.32, 9.92, 2.35], [3.6, 2.13, 1.14], [2.94, 9.59, 8.12], [1.12, 9.43, 0.19], [7.99, 1.49, 4.82], [10.14, 6.14, 6.78], [6.87, 9.53, 8.56], [1.69, 6.65, 9.38]], "Co": [[2.88, 0.37, 0.11], [9.37, 9.71, 0.68], [0.66, 0.72, 8.94], [7.01, 4.52, 6.89], [9.6, 2.92, 9.72], [1.4, 4.7, 9.96], [3.58, 5.95, 9.37], [4.86, 0.33, 3.7], [7.06, 2.73, 8.81], [1.54, 6.52, 5.52], [4.63, 2.18, 9.39], [1.23, 0.74, 4.01], [2.43, 6.41, 1.35], [7.16, 5.46, 1.02], [6.34, 4.26, 2.89], [9.19, 5.1, 5.39], [9.58, 5.33, 1.09], [3.14, 9.91, 5.68], [3.99, 4.91, 3.0], [5.78, 6.46, 3.52], [5.55, 4.5, 9.31], [1.19, 4.11, 5.78], [9.55, 7.44, 5.04], [7.84, 1.56, 0.78], [4.55, 2.66, 2.89], [9.21, 1.53, 3.22], [9.9, 6.16, 8.82], [8.4, 0.7, 8.82], [9.6, 9.27, 3.36], [7.92, 5.06, 8.97], [9.87, 2.31, 5.51], [5.64, 6.35, 6.09], [2.04, 2.95, 2.46], [6.19, 8.67, 6.85], [8.42, 3.44, 1.99], [3.31, 3.88, 8.32], [7.8, 3.47, 4.53], [8.28, 5.59, 3.3], [5.98, 0.92, 7.47], [8.45, 8.32, 8.96], [3.6, 4.1, 0.79], [8.17, 6.77, 7.03], [5.97, 3.12, 0.98], [3.46, 4.92, 6.12], [1.13, 0.59, 6.57], [2.03, 2.5, 9.98], [5.4, 4.2, 4.93], [4.87, 8.32, 4.69], [4.82, 9.62, 9.08], [1.26, 2.85, 7.75], [5.18, 0.86, 1.17], [7.19, 9.87, 4.14], [0.3, 7.55, 0.53], [3.17, 1.36, 7.81], [6.91, 9.49, 0.45], [7.83, 2.24, 6.72], [10.11, 4.04, 3.39], [0.46, 6.69, 2.93], [5.16, 3.14, 7.14], [9.43, 4.07, 7.47], [6.02, 1.88, 5.16], [2.03, 5.05, 3.86], [2.9, 7.29, 3.61], [2.65, 8.3, 9.71], [2.97, 0.73, 2.45], [1.64, 5.42, 7.7], [7.32, 7.66, 4.86], [1.57, 8.89, 2.15], [6.78, 1.78, 2.92], [0.72, 1.18, 1.33], [5.0, 5.95, 1.23], [1.29, 8.71, 4.76]], "Zr": [[6.08, 7.14, 9.11], [7.86, 7.76, 2.06], [3.53, 7.45, 7.05], [0.68, 8.36, 7.77], [8.64, 9.81, 6.32], [4.41, 8.47, 1.6], [3.3, 2.35, 5.28]]}}, "density": {"method": "The volume that VASP's r²SCAN gave after the learned potential's quench.", "known_error": "Against 31 measured amorphous metals it was 3% high on average, and its root-mean-square error in a change was 9%.", "g_per_cm3": 8.1}}